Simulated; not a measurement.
{"formula": "Sr6Ga5", "space_group": "Immm", "property": "relaxed structure and formation energy", "method": {"name": "r²SCAN", "program": "dft", "known_error": "On alloys and other crystals with few anions or none in our tests, it missed measured formation enthalpies by 0.05 eV per atom and volumes by 1.5% on average. Its competing phases and elements may have used any of our builds. Put on one zero, their energies agreed within 0.13 meV per atom in nine of ten, but about one magnetic run in fifty ended in another state."}, "notes": ["A learned potential took the relaxation's first steps, and DFT finished it. No distortion of lower symmetry was looked for, except any that an order of spins or orbitals brings, so the crystal may be unstable against one.", "The hull is built from a list of measured and predicted phases of these elements, in the same method. Most of those were relaxed by a learned potential and then loosely by DFT, which in a few left the potential's cell as it was.", "The states at the Fermi level are averaged over about 0.1 eV.", "A label such as Sr1 counts that element's sites, in the structure's order.", "The formation energy is relative to fcc Sr (ferromagnetic in r²SCAN, unlike the real metal; the moments lower that metal by about 8 meV per Sr atom) and α-Ga.", "Our list of phases has no other structure of this formula, so none was compared."], "caution": "Some of these results are doubtful; see the notes after them.", "values": {"formation_energy_eV_per_atom": -0.359, "energy_above_hull_meV_per_atom": 110, "cohesive_energy_eV_per_atom": 2.63, "band_gap_eV": 0.0, "states_at_fermi_level_per_eV_per_atom": 0.41, "unenhanced_sommerfeld_coefficient_mJ_per_K2_per_mol_of_atoms": 0.98, "density_g_per_cm3": 4.12, "volume_Å3_per_atom": 32.04, "magnetic_order": "ferrimagnetic", "kind_of_order_is_decided_in_this_method": true, "net_moment_μB_per_formula_unit": 1.04, "dimensions_of_bonding": 3, "is_polar": false, "nearest_neighbours_Å": {"Sr–Ga": 3.33}, "neighbours": {"Sr1": "6 Ga (2 at 3.35, 2 at 3.41 and 2 at 3.44 Å) and 6 Sr (1 at 3.85, 4 at 3.86 and 1 at 3.97 Å)", "Sr2": "7 Ga at 3.33 to 3.37 Å and 6 Sr (2 at 3.86, 1 at 3.90 and 3 at 3.92 Å)", "Ga1": "8 Sr (4 at 3.34 and 4 at 3.35 Å) [cube]", "Ga2": "8 Sr (2 at 3.33, 4 at 3.36 and 2 at 3.41 Å)", "Ga3": "8 Sr (2 at 3.33, 4 at 3.37 and 2 at 3.44 Å)"}, "shortest_distances_of_other_pairs_Å": {"Ga–Ga": 3.77}, "lowest_mixture_of_other_formulas": [{"formula": "Sr8Ga7", "space_group": "P2_13", "share_of_atoms": 0.974, "formation_energy_eV_per_atom": -0.481, "structure_is_from": "the Materials Project"}, {"formula": "Sr", "share_of_atoms": 0.026}], "energy_above_that_mixture_meV_per_atom": 110}, "structure": {"cell": {"a": 5.476, "b": 7.821, "c": 16.458}, "sites": [["Sr", "4g", 0, 0.2462, 0], ["Sr", "8l", 0, 0.2505, 0.3351], ["Ga", "2b", 0, 0.5, 0.5], ["Ga", "4i", 0, 0, 0.1712], ["Ga", "4j", 0.5, 0, 0.3291]], "relaxed_in": "r²SCAN", "before_relaxation": {"source": "a guess, made by putting other elements into a known structure and scaling its cell", "space_group": "Immm", "cell": {"a": 5.464, "b": 7.784, "c": 16.408}, "sites": [["Sr", "4g", 0, 0.249, 0], ["Sr", "8l", 0, 0.2486, 0.3365], ["Ga", "2b", 0, 0.5, 0.5], ["Ga", "4i", 0, 0, 0.1716], ["Ga", "4j", 0.5, 0, 0.3294]]}}, "notes_on_the_results": {"notes": ["DFT often gives a metal weak moments that the real one lacks, so this one's may not be real."]}, "run_times": {"relaxation_and_ground_state": ["The learned potential PET-MAD, first guess at the structure, which DFT may not use (11 atoms): 11 s on 4 vCPUs (AMD EPYC).", "r²SCAN single point, 12 runs (11 atoms): from 10 s (120 k-points, light settings) to 52 s (120 k-points, spin-polarised, light settings) on 4 vCPUs (AMD EPYC), summing to 7.2 min.", "r²SCAN single point, 18 runs (spin-polarised): from 10 s (11 atoms, 128 k-points, light settings) to 57 s (22 atoms, 64 k-points, light settings) on 16 vCPUs, summing to 8.8 min.", "r²SCAN relaxation (11 atoms, 135 k-points, spin-polarised, 4 steps): 21 s on 16 vCPUs (AMD EPYC).", "r²SCAN single point with band energies (11 atoms, 243 k-points, bands at 110 k-points, spin-polarised): 31 s on 16 vCPUs (AMD EPYC).", "Together these used 3.1 vCPU-hours."]}}